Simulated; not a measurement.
{"formula": "CsRbPo4", "space_group": "P4/mmm", "property": "electric field gradients and quadrupole couplings", "method": {"name": "r²SCAN+rVV10", "program": "dft", "known_error": "In our tests on 74 crystals, 83 quadrupole couplings of various elements lay typically 10% from the measured ones, and within 25% four times in five, though small ones can be far off."}, "notes": ["The gradients are for atoms at rest. Vzz is the tensor's principal value of largest size. A coupling is the size of eQVzz/h, for the isotope's tabulated quadrupole moment Q (Stone, IAEA, INDC(NDS)-0833, 2021).", "Spin–orbit coupling is left out, which can move the gradients at and beside Po. In our tests it moved some heavy elements' by next to nothing, and Bi's in Bi₂Se₃ by over half.", "We haven't compared a gradient at Po with measurement, so the known error doesn't cover it.", "The remaining notes are on the crystal's structure and ground state.", "Nearly all the compounds of Po from which the hull is built are copies of like elements' compounds, so a missing competing phase is likelier than usual."], "caution": "Some of these results are doubtful; see the notes after them.", "values": {"sites": {"Cs": {"Vzz_1e21_V_per_m2": -9.31, "asymmetry": 0.0, "isotope": "133Cs", "quadrupole_coupling_size_MHz": 0.772, "highest_NQR_line_MHz": 0.165}, "Rb": {"Vzz_1e21_V_per_m2": -3.6, "asymmetry": 0.0, "Vzz_axis": "along c", "isotope": "87Rb", "quadrupole_coupling_size_MHz": 11.6, "highest_NQR_line_MHz": 5.81}, "Po": {"Vzz_1e21_V_per_m2": -152, "asymmetry": 0.0}}}, "structure": {"cell": {"a": 4.69, "c": 12.396}, "sites": [["Cs", "1a", 0, 0, 0], ["Rb", "1d", 0.5, 0.5, 0.5], ["Po", "4i", 0, 0.5, 0.2578]], "relaxed_in": "r²SCAN+rVV10", "starting_structure": "a guess, made by putting other elements into another crystal's structure, with its cell estimated from like compounds, by learned potentials and a fit to DFT's volumes"}, "ground_state": {"method": "r²SCAN+rVV10", "program": "dft", "energy_above_hull_meV_per_atom": 45, "magnetic_order": "none"}, "notes_on_the_results": {"notes": ["At Cs and Po, a coarser mesh of k-points may change the gradient by up to a quarter, or by 0.04 × 10²¹ V/m² where it is small.", "The remaining notes are on the crystal's structure and ground state.", "Spin–orbit coupling takes the ground state's density of states at the Fermi level from 0.31 to 0.38 per eV per atom."]}, "run_times": {"this_property": ["r²SCAN+rVV10 single point with electric field gradients (6 atoms, 1,568 k-points): 26 s on 16 vCPUs (Intel Xeon).", "r²SCAN+rVV10 single point with electric field gradients (6 atoms, 726 k-points): 14 s on 4 vCPUs (AMD EPYC).", "Together these used 7.9 vCPU-minutes."]}}